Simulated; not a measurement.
{"formula": "KHF2", "space_group": "I4/mcm", "property": "point defect", "of": {"defect": "Ba on K's site"}, "method": {"name": "HSE06 supercell at one k-point, with the atoms held where r²SCAN left them after a search in PBEsol, and corrected for its size", "program": "VASP 6.6.1, with our DFT code for the band gap and the permittivities, and pydefect 0.10.1 for the correction"}, "notes": ["Charges from +1 to −1 were calculated, in a supercell of 64 atoms whose images lie 10.4 Å apart. There, at one mean-value k-point, away from Γ, VASP relaxed ten defect structures with PBEsol, and then, with r²SCAN, the best at each charge that the defect held. A relaxation stops, often at its first step in the second functional, once it is predicted to gain under 4 meV more in the first or 8 meV in the second, and that gain is counted. One that runs out of steps may have up to 50 meV left. The size correction (after Kumagai and Oba) uses a static permittivity of 4.5 to 6.9 by axis.", "Only the nearest neighbours are listed, so longer bonds may be left out.", "The remaining notes are on the crystal's structure and ground state.", "The gap of a halide in r²SCAN is typically 25 to 35% too narrow, by our tests."], "caution": "Some of these results are doubtful; see the notes after them.", "values": {"host_band_gap_eV": 9.4, "stable_charges": [1, 0], "further_charges_may_be_stable": true, "transition_levels": [{"charges": "+1/0", "above_valence_band_eV": null, "below_conduction_band_eV": null}]}, "structure": {"cell": {"a": 5.615, "c": 6.731}, "sites": [["K", "4a", 0, 0, 0.25], ["H", "4d", 0, 0.5, 0], ["F", "8h", 0.1434, 0.6434, 0]], "relaxed_in": "r²SCAN", "starting_structure": "a measured one from the Crystallography Open Database"}, "ground_state": {"method": "r²SCAN", "program": "our DFT code", "energy_above_hull_meV_per_atom": 0, "magnetic_order": "none"}, "notes_on_the_results": {"notes": ["VASP then ran HSE06 on two of the defect's structures and on the perfect cell, with the atoms held. Those are the states that were stable in r²SCAN or might become so, and the hybrid hasn't tested any other charge. The valence-band top is the perfect cell's highest level, moved by r²SCAN's step from its k-point to the true top, and the gap of 9.4 eV is HSE06's by our DFT code.", "As the Fermi level rises through the gap, the defect's charge goes from +1 to 0. (+1/0) isn't settled: at a charge of 0, the study in r²SCAN, with self-interaction taken out, traps its electron, and the hybrid binds it less than that study does, and by under 0.6 eV if at all, on a structure from that study. It isn't known whether the defect can turn negative.", "Counting from the valence-band top, the study from r²SCAN's energies, in the same gap, has (+1/0) at 8.40 eV. That study's energy at a charge of 0 isn't plain r²SCAN's, whose self-interaction tends to spread a carrier. The trapped electron's energy is taken from its orbital, as calculated in the same structure without that carrier. Not all of that study's levels are settled.", "At a charge of +1, it has 8 F at 2.66 to 2.70 Å and 8 H at 3.27 to 3.30 Å, where K had 8 F at 2.74 Å and 8 H at 3.27 Å.", "With self-interaction taken out, the study in r²SCAN traps an electron 1.00 eV from the conduction-band bottom, at a charge of 0. Methods can differ by half an eV or more on such a carrier, even on one structure.", "At a charge of −1 the extra electrons spread widely from each of the search's usual starting structures that settled in PBEsol, whose conduction band lies too low. So four distorted starting structures were relaxed again at a k-point where that band lies 0.76 eV higher. None gave a settled structure with those electrons localised in the gap. A DX centre isn't ruled out.", "These further numbers aren't settled. A state at a charge of 0 isn't counted, since a carrier is bound less than in r²SCAN with its self-interaction taken out. If it is counted, then by HSE06's own states, at +1 and 0, (+1/0) lies 0.03 eV below the conduction-band bottom.", "No starting structure put a second electron into the first one's distortion, so a state with two may lie lower than any here, which would deepen its level or add one.", "HSE06 often makes so wide a gap too narrow, by a few tenths of an eV or, in the widest, by over 2 eV, so levels may lie further from one edge or both than is given, and one just inside the true gap may be missed."], "on_the_method": {"known_error": "Twenty donors' levels were 0.13 eV from measured ones on average, but the eight deeper than 0.1 eV were 0.3 off and the worst 1.2."}}, "run_times": {"this_property": ["Our DFT code, r²SCAN single point (8 atoms, 5×5×5 k-mesh): 5 s on 4 vCPUs (AMD EPYC).", "Our DFT code, HSE06 single point with band energies, 2 runs (8 atoms, 75 k-points): 11 s (bands at 1 k-point) and 13 s (bands at 2 k-points) on 16 vCPUs (AMD EPYC).", "Our DFT code, r²SCAN single point with band energies (8 atoms, 6×6×6 k-mesh, bands at 4 k-points): 6 s on 4 vCPUs (AMD EPYC).", "Our DFT code, r²SCAN DFPT Γ-point phonons, permittivity and Born charges with their ground state (8 atoms, 5×5×5 k-mesh, further k-points of its own for the field's response): 14 s on 16 vCPUs (AMD EPYC).", "pydefect, finite-size charge corrections, 13 runs: 2 to 3 s each on 4 vCPUs (AMD EPYC), summing to 33 s.", "Its runs, timed or not, include those on the perfect crystal, and the semilocal search for the defect's structures."]}}